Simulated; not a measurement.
{"material": "amorphous SiO₂/largely crystalline HfO₂ with an oxide layer of 50% Pr and 50% Zr", "family": "dipole layers between amorphous silica and largely crystalline hafnia", "design": {"dopant": "Zr", "codopant": "Pr", "share": 50}, "added_cations_1e14_per_cm2": {"Pr": 3.63, "Zr": 3.63}, "method": "Learned potentials made this structure. NEP89 quenched the two films, and PET-MAD relaxed them, and then, with every mass set to 25 u, melted the middle of the stack at 5000 K, held it at 3200 K for 4.5 ps, cooled it to 1400 K in 9 ps and then to 100 K, and relaxed it. r²SCAN in our DFT code at 500 eV (PAW, Γ point, dipole correction) then relaxed it for up to 12 steps, towards 0.12 eV/Å. Atoms tagged 0 stayed where the potentials put them, and those tagged 2 moved as one body. The undoped stacks' and crystalline oxides' values were calculated beforehand in our DFT code, with the same PAW files. A threshold shift is the vacuum step of a blank, which is the same stack with a layer of HfO₂, less this stack's. The learned potential is poor for open 4f shells, so it melted La in place of Pr, and only the DFT relaxation tells the two apart. There Pr is trivalent, with its 4f electrons held in the core, so their levels are left out of the gap.", "check_against_measurements": "This method missed its check: for six elements, differences between mean shifts were 0.32 V off, where 0.25 was allowed and predicting no change gives 0.44. That supports a large change's direction, and not its size. The other quantities are unchecked. No measured shift was compared for Pr. No measured shift was compared for Zr.", "limits": "There is no silicon channel, gate metal or fixed charge, and the layer was put at the interface by hand. The potentials have no explicit long-range electrostatics. PET-MAD's energies favour large dipoles more than r²SCAN's do, so it probably exaggerates differences between layers. The slab's free faces can set its gap. The melt's height is fixed by an assumed volume for each oxide, which the added thickness mostly repeats.", "note": "This is one small glass. Its step scatters from glass to glass by 0.6 to 1.2 V, depending on the layer, so only the mean of many is a prediction. A state's shares are as our DFT code divides it among the atoms, and another division would give other shares.", "caution": "Some of these results are doubtful; see the notes after them.", "zero_of_the_shifts": "The blank only adds HfO₂ to HfO₂, which should shift nothing, yet its vacuum step lies 0.26 ± 0.05 V from that of the stack with no layer, for an unknown cause. So the zero of these shifts is unsure by about that much, and those from the blank were mostly more negative than the measured ones.", "threshold_shift_of_all_cells_V": {"mean": -0.477, "standard_error": 0.066, "cells": 127, "mean_from_the_stack_with_no_layer": -0.214}, "r2SCAN": {"vacuum_step_hafnia_less_silica_eV": -1.571, "slab_gap_eV": 3.854, "highest_filled_state_shares": {"O": 0.96, "Si": 0.0, "Hf": 0.04, "Pr": 0.0, "Zr": 0.0}, "lowest_empty_state_shares": {"O": 0.38, "Si": 0.0, "Hf": 0.43, "Pr": 0.03, "Zr": 0.15}, "threshold_shift_V": -0.357, "largest_force_left_eV_per_angstrom": 0.078, "dopants": {"Pr": {"effective_coordination_number": 5.56, "oxygen_bond_angstrom": 2.406, "share_of_its_oxygens_on_Si": 0.64, "share_of_its_oxygens_on_Hf": 0.32}, "Zr": {"effective_coordination_number": 5.09, "oxygen_bond_angstrom": 2.069, "share_of_its_oxygens_on_Si": 0.4, "share_of_its_oxygens_on_Hf": 0.45}}, "Si_O_Si_bridges": 41, "oxygens_on_one_Si": 14, "O_O_bonds": 0}, "structure_from_the_learned_potentials": {"cell_angstrom": [10.5, 10.5, 29.0], "elements": "O O O O Si O O Si Si Si O O Si O O O O Si Si O O O O O Si Si O Si O O O O O Si Si Si O Si Si Si Si O O O O O O Si O O O O O O O O O O Si Si Si O O Si O O Si O O O Si O O O O O Hf O O Hf O O O O Hf O O O O O O O Hf O Hf O Hf O O Hf O O Hf Hf Hf Hf O Hf Hf O O Hf O O Hf O O O O O O Hf Hf O Hf O O O O O Hf Hf Hf O O Hf O Hf O O Hf O O O Pr Pr O Pr O O O Zr O Zr O Zr O Pr O O O O O O O Zr", "tags": "1011010000011000100100010110010101111111100011011001010111101110100100012111122221221221111122111222111211122112121221212111211212122222122112221111111111111111111111", "positions_angstrom": [[2.638, 6.641, 10.219], [8.428, 9.501, 7.23], [1.314, 2.521, 9.374], [10.259, 3.047, 14.566], [6.46, 1.243, 5.753], [9.74, 6.944, 12.516], [7.334, 5.438, 5.47], [0.918, 10.482, 6.268], [5.293, 10.36, 7.998], [8.407, 6.592, 5.929], [3.147, 2.494, 5.837], [9.21, 4.423, 12.511], [8.517, 7.7, 13.291], [2.041, 4.934, 5.807], [6.105, 4.55, 7.72], [6.341, 0.931, 7.346], [5.041, 0.056, 9.578], [0.314, 2.493, 8.08], [7.405, 8.448, 7.925], [1.689, 9.846, 10.268], [0.814, 1.424, 6.99], [8.409, 8.034, 5.098], [5.873, 8.886, 7.537], [4.903, 5.256, 9.871], [0.693, 5.272, 6.674], [6.98, 7.493, 10.805], [5.362, 7.399, 10.852], [3.574, 0.929, 5.882], [9.287, 2.164, 8.473], [5.267, 2.678, 9.374], [3.861, 0.274, 7.357], [5.744, 9.617, 19.062], [2.281, 0.068, 5.37], [0.586, 9.421, 9.118], [3.726, 9.193, 14.174], [9.371, 5.701, 11.469], [2.84, 9.45, 18.168], [1.143, 6.514, 9.516], [8.867, 1.152, 9.638], [8.429, 10.412, 14.575], [1.964, 0.022, 11.722], [7.872, 6.982, 7.421], [10.147, 10.115, 5.319], [5.003, 0.852, 5.084], [7.448, 8.227, 12.205], [0.304, 7.898, 9.548], [0.218, 3.897, 7.339], [5.82, 1.375, 10.16], [9.13, 9.011, 14.073], [9.927, 5.966, 5.903], [1.153, 6.205, 7.902], [7.918, 6.109, 10.819], [7.592, 0.254, 5.093], [2.796, 9.631, 12.85], [3.555, 4.084, 7.847], [7.312, 0.892, 9.722], [4.028, 5.937, 12.494], [3.419, 2.994, 17.954], [2.094, 2.751, 10.79], [6.264, 4.364, 6.088], [4.142, 6.245, 10.887], [9.79, 10.328, 9.473], [0.144, 5.538, 10.443], [4.898, 4.13, 8.761], [2.787, 1.354, 11.322], [6.743, 2.852, 5.639], [3.355, 4.049, 6.222], [1.027, 3.034, 12.012], [0.94, 9.397, 7.472], [4.732, 4.597, 5.533], [8.635, 9.6, 5.621], [7.467, 8.382, 9.545], [4.545, 9.569, 22.101], [7.895, 6.589, 14.325], [8.035, 9.379, 17.801], [5.501, 6.473, 19.238], [10.118, 2.343, 16.501], [7.314, 0.823, 23.861], [2.016, 9.568, 21.895], [0.774, 2.57, 23.483], [7.314, 7.826, 23.872], [7.207, 3.492, 14.818], [7.313, 4.318, 23.867], [4.87, 4.324, 23.909], [4.263, 8.101, 18.62], [4.87, 7.818, 23.912], [4.549, 2.572, 22.096], [8.287, 7.774, 20.205], [8.525, 0.832, 20.264], [8.663, 4.28, 20.254], [3.369, 4.452, 20.12], [0.417, 5.674, 15.055], [6.019, 2.57, 23.49], [9.792, 9.569, 22.104], [7.021, 3.324, 16.889], [0.225, 8.203, 16.359], [9.585, 2.545, 19.625], [4.872, 0.822, 23.912], [7.265, 6.078, 21.912], [6.017, 9.569, 23.493], [8.261, 6.384, 17.999], [8.948, 4.118, 16.534], [6.265, 9.957, 16.993], [0.768, 6.07, 23.486], [2.159, 2.603, 19.667], [1.755, 9.864, 19.822], [0.668, 1.159, 19.929], [3.431, 7.82, 22.381], [6.013, 6.071, 23.493], [0.838, 4.169, 20.132], [0.569, 2.818, 18.141], [8.678, 7.822, 22.394], [5.744, 1.544, 16.725], [7.263, 9.571, 21.908], [7.424, 5.804, 19.649], [4.548, 6.072, 22.093], [10.126, 4.324, 23.914], [1.54, 1.416, 16.09], [2.067, 7.823, 23.859], [3.183, 6.289, 18.002], [9.794, 6.074, 22.1], [1.826, 5.862, 19.795], [7.613, 9.623, 19.826], [3.179, 0.899, 20.24], [3.434, 4.321, 22.378], [0.062, 8.952, 19.337], [6.467, 4.061, 18.802], [2.02, 2.572, 21.895], [5.215, 8.31, 16.789], [2.067, 4.317, 23.852], [4.613, 4.748, 18.368], [3.436, 0.82, 22.378], [8.682, 4.322, 22.393], [10.127, 0.822, 23.912], [9.796, 2.574, 22.1], [0.772, 9.568, 23.485], [0.662, 6.398, 18.206], [8.684, 0.821, 22.39], [2.067, 0.818, 23.849], [3.125, 5.661, 15.271], [9.656, 7.817, 18.015], [2.018, 6.076, 21.899], [10.125, 7.818, 23.916], [7.269, 2.576, 21.906], [5.26, 6.396, 14.753], [2.391, 4.502, 13.343], [8.529, 2.1, 17.878], [0.988, 9.914, 14.978], [6.956, 10.136, 15.12], [8.271, 0.996, 13.414], [2.934, 7.812, 20.231], [3.504, 1.854, 16.211], [9.175, 1.991, 10.952], [9.093, 4.832, 14.661], [0.628, 0.412, 12.634], [1.706, 6.661, 16.259], [3.926, 0.091, 15.041], [5.889, 1.715, 13.837], [5.052, 8.435, 13.84], [3.064, 3.96, 11.059], [5.72, 1.586, 11.728], [2.662, 8.279, 15.082], [5.482, 4.681, 16.562], [9.458, 0.506, 15.69], [3.806, 2.891, 14.635], [9.885, 2.171, 12.687]]}, "structure_after_r2SCAN": {"cell_angstrom": [10.5, 10.5, 29.0], "elements": "O O O O Si O O Si Si Si O O Si O O O O Si Si O O O O O Si Si O Si O O O O O Si Si Si O Si Si Si Si O O O O O O Si O O O O O O O O O O Si Si Si O O Si O O Si O O O Si O O O O O Hf O O Hf O O O O Hf O O O O O O O Hf O Hf O Hf O O Hf O O Hf Hf Hf Hf O Hf Hf O O Hf O O Hf O O O O O O Hf Hf O Hf O O O O O Hf Hf Hf O O Hf O Hf O O Hf O O O Pr Pr O Pr O O O Zr O Zr O Zr O Pr O O O O O O O Zr", "tags": "1011010000011000100100010110010101111111100011011001010111101110100100012111122221221221111122111222111211122112121221212111211212122222122112221111111111111111111111", "positions_angstrom": [[2.614, 6.694, 10.196], [8.428, 9.501, 7.23], [1.302, 2.577, 9.368], [10.198, 3.293, 14.494], [6.46, 1.243, 5.753], [9.648, 7.15, 12.4], [7.334, 5.438, 5.47], [0.918, 10.482, 6.268], [5.293, 10.36, 7.998], [8.407, 6.592, 5.929], [3.147, 2.494, 5.837], [9.139, 4.604, 12.446], [8.434, 7.921, 13.18], [2.041, 4.934, 5.807], [6.105, 4.55, 7.72], [6.341, 0.931, 7.346], [5.024, 0.053, 9.573], [0.314, 2.493, 8.08], [7.405, 8.448, 7.925], [1.676, 9.957, 10.264], [0.814, 1.424, 6.99], [8.409, 8.034, 5.098], [5.873, 8.886, 7.537], [4.929, 5.279, 9.845], [0.693, 5.272, 6.674], [6.876, 7.582, 10.753], [5.269, 7.457, 10.758], [3.574, 0.929, 5.882], [9.287, 2.164, 8.473], [5.244, 2.686, 9.388], [3.861, 0.274, 7.357], [5.587, 9.95, 18.876], [2.281, 0.068, 5.37], [0.583, 9.483, 9.119], [3.657, 9.42, 14.18], [9.294, 5.863, 11.396], [2.737, 9.849, 17.997], [1.125, 6.565, 9.494], [8.835, 1.179, 9.639], [8.309, 10.661, 14.442], [1.896, 0.21, 11.686], [7.872, 6.982, 7.421], [10.147, 10.115, 5.319], [5.003, 0.852, 5.084], [7.297, 8.359, 12.136], [0.319, 7.961, 9.544], [0.218, 3.897, 7.339], [5.781, 1.371, 10.176], [9.022, 9.289, 13.876], [9.927, 5.966, 5.903], [1.153, 6.205, 7.902], [7.818, 6.205, 10.782], [7.592, 0.254, 5.093], [2.67, 9.874, 12.892], [3.555, 4.084, 7.847], [7.286, 0.905, 9.757], [4.072, 5.963, 12.453], [3.288, 3.306, 17.786], [2.058, 2.914, 10.768], [6.264, 4.364, 6.088], [4.103, 6.243, 10.832], [9.772, 10.36, 9.495], [0.077, 5.633, 10.408], [4.898, 4.13, 8.761], [2.743, 1.527, 11.31], [6.743, 2.852, 5.639], [3.355, 4.049, 6.222], [0.986, 3.234, 11.971], [0.94, 9.397, 7.472], [4.732, 4.597, 5.533], [8.635, 9.6, 5.621], [7.458, 8.454, 9.532], [4.343, 9.946, 21.902], [7.852, 6.848, 14.266], [7.852, 9.696, 17.595], [5.322, 6.804, 19.084], [9.999, 2.552, 16.372], [7.112, 1.2, 23.662], [1.814, 9.944, 21.696], [0.572, 2.946, 23.284], [7.112, 8.202, 23.674], [7.062, 3.839, 14.692], [7.112, 4.695, 23.668], [4.668, 4.7, 23.711], [4.109, 8.44, 18.446], [4.668, 8.194, 23.713], [4.347, 2.948, 21.897], [8.125, 8.141, 20.016], [8.348, 1.21, 20.081], [8.485, 4.651, 20.065], [3.183, 4.797, 19.938], [0.386, 5.896, 14.868], [5.817, 2.947, 23.291], [9.59, 9.946, 21.905], [6.896, 3.65, 16.763], [0.022, 8.425, 16.11], [9.44, 2.917, 19.458], [4.67, 1.199, 23.713], [7.063, 6.455, 21.713], [5.815, 9.946, 23.294], [8.086, 6.723, 17.81], [8.846, 4.392, 16.412], [6.063, 10.241, 16.801], [0.567, 6.447, 23.287], [2.001, 2.959, 19.482], [1.585, 10.219, 19.617], [0.501, 1.518, 19.77], [3.229, 8.196, 22.182], [5.811, 6.447, 23.294], [0.647, 4.522, 19.92], [0.469, 3.127, 17.951], [8.476, 8.198, 22.195], [5.647, 1.868, 16.57], [7.062, 9.948, 21.709], [7.249, 6.171, 19.463], [4.346, 6.448, 21.894], [9.924, 4.7, 23.715], [1.432, 1.585, 15.949], [1.865, 8.2, 23.66], [3.009, 6.617, 17.852], [9.592, 6.45, 21.901], [1.649, 6.216, 19.606], [7.47, 9.992, 19.613], [3.005, 1.262, 20.047], [3.232, 4.698, 22.179], [-0.119, 9.369, 19.063], [6.302, 4.399, 18.647], [1.818, 2.949, 21.696], [5.062, 8.566, 16.648], [1.865, 4.693, 23.653], [4.457, 5.084, 18.197], [3.234, 1.197, 22.179], [8.48, 4.699, 22.194], [9.925, 1.198, 23.714], [9.594, 2.95, 21.901], [0.57, 9.944, 23.286], [0.484, 6.762, 18.05], [8.482, 1.198, 22.191], [1.865, 1.194, 23.65], [3.049, 6.001, 15.141], [9.483, 8.165, 17.781], [1.816, 6.453, 21.7], [9.923, 8.195, 23.718], [7.067, 2.952, 21.707], [5.259, 6.506, 14.526], [2.306, 4.693, 13.327], [8.4, 2.401, 17.728], [0.828, 10.144, 14.763], [6.825, 10.385, 14.95], [8.161, 1.314, 13.351], [2.731, 8.187, 20.038], [3.369, 2.071, 16.134], [9.13, 2.108, 10.896], [9.044, 5.094, 14.572], [0.524, 0.625, 12.53], [1.606, 6.958, 16.109], [4.015, 0.323, 15.007], [5.796, 1.981, 13.826], [4.899, 8.58, 13.758], [3.0, 4.154, 10.989], [5.612, 1.573, 11.729], [2.537, 8.62, 15.11], [5.349, 4.999, 16.416], [9.338, 0.716, 15.57], [3.652, 3.113, 14.54], [9.803, 2.429, 12.611]]}, "notes_on_the_results": {"known_limit": "Where our DFT code holds a lanthanide's 4f shell in the core, it uses pslibrary's PAW files with an added f projector. That projector was set by agreement with VASP, so a repeat in VASP isn't wholly independent. "}, "run_times": ["melt and quench of 2 cells with the learned potential PET-MAD, 64 runs (166 atoms): 2,256 to 5,454 s each on 4 vCPUs (AMD EPYC, Intel Xeon).", "r²SCAN relaxation in our DFT code, 128 runs (166 atoms): 138 to 1,035 s each on 16 vCPUs (AMD EPYC, Intel Xeon).", "HSE06 single point in our DFT code, 4 runs (166 atoms): 427 to 1,024 s each on 16 vCPUs (AMD EPYC, Intel Xeon)."]}